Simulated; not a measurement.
{"material": "amorphous In₅₉Zn₄₁ oxide", "family": "amorphous oxide semiconductors", "design": {"base": "In", "second": "Zn", "second_percent": 41, "third": null, "third_percent": 0, "fourth": null, "fourth_percent": 0}, "nominal_atomic_percent": {"In": 25.71, "O": 56.43, "Zn": 17.86}, "method": "One cell of this glass, which learned potentials quenched from the melt and DFT then relaxed. One cell's values scatter about the glass's. Springs kept the hot anions from pairing. So fast a quench leaves more disorder than a real glass has, and the composition may really crystallise or unmix. VASP then calculated the cells in r²SCAN+rVV10 at one k-point, without spin. A cell counts as relaxed if no force is over 0.15 eV/Å. A learned potential proposes how the ions follow a strain or a field, and directions in which it slides are pinned. That can leave one cell's modulus a fifth too high. The moduli are Voigt's averages, an upper bound. Neighbours are counted within 1.32 times the cation's usual distance to its three nearest anions, and their means are over the cations. The mean bond length averages each kind of bond's median. The formation energy is from the elements' crystals and molecules, whose runs had their own cutoff and k-meshes, with no correction. The electrons' responses are plain r²SCAN's. ε∞ is from our DFT code, by perturbation theory on a 3×3×3 mesh, with the cells as VASP had relaxed them. The ions' part of κ is VASP's, with Born charges from a finite field at one k-point. The spectrum is VASP's, of independent electrons on a 3×3×3 mesh, with the empty bands raised by HSE06's shift. Tauc's line is fitted where α is 30,000 to 200,000 per cm, and no gap is given where it ends well below the cells' lowest transitions. The index is at 633 nm, from our DFT code's ε∞, with that spectrum's dispersion.", "check_against_measurements": {"summary": "Against measurements on dense films and bulk glasses of oxides and oxynitrides, this method's mean error, and its root-mean-square error in a change, were: density 1% low and 5% (45 cases); Young's modulus 18% low and 21% (29 cases); index 1% high and 3% (34 cases); dielectric constant κ 3% low and 37% (76 cases); Tauc gap 13% low and 23% (31 cases, and 1 with no value). Over amorphous materials of all sorts, they were 1% high and 2% for 50 bond lengths, and 1% high and 13% for 53 coordination numbers. No formation energy or thermal conductivity was compared. Those cases had ε∞ from VASP's finite field at one k-point, so the index and κ with our DFT code's ε∞ haven't been compared with measurements.", "properties": {"density": {"bar": "met", "least_change_taken_as_resolved": "12%"}, "Young's modulus": {"bar": "missed, with an error in a change of 21% (23% among films), against a bar of 11% and 64% for predicting no change", "least_change_taken_as_resolved": "26%"}, "refractive index": {"bar": "missed, with an error in a change of 4.1% among films, against a bar of 3.5% and 19% for predicting no change", "least_change_taken_as_resolved": "7%"}, "dielectric constant κ": {"bar": "missed, with an error in a change of 37% (45% among films), against a bar of 15% and 90% for predicting no change", "least_change_taken_as_resolved": "57%"}, "mean bond length": {"bar": "missed, with an error in a change of 2.7% among films, against a bar of 2% and 22% for predicting no change", "least_change_taken_as_resolved": "4%"}, "mean coordination number": {"bar": "missed, with an error in a change of 13% (15% among films), against a bar of 10% and 69% for predicting no change", "least_change_taken_as_resolved": "17%"}}}, "atoms_in_the_cell": {"In": 26, "O": 57, "Zn": 18}, "density_g_per_cm3": 6.472, "youngs_modulus_gpa": 103.357, "mean_coordination": 5.045, "mean_bond_length_angstrom": 2.1, "formation_energy_ev_per_atom": -1.675, "static_dielectric_constant": 16.65, "refractive_index": 2.235, "bulk_modulus_gpa": 88.482, "shear_modulus_gpa": 39.591, "electronic_dielectric_constant": 4.577, "hse06_gap_between_levels_at_gamma_ev": 1.965, "failures": [], "structure_from_the_learned_potential": {"cubic_cell_side_angstrom": 10.941, "positions_angstrom": {"In": [[0.258, 1.403, 7.263], [10.535, 7.789, 3.551], [0.14, 5.296, 6.241], [4.887, 6.69, 10.649], [8.569, 3.556, 7.497], [4.956, 8.404, 7.742], [4.483, 3.059, 0.481], [10.673, 5.205, 9.56], [3.987, 0.683, 6.723], [10.49, 2.426, 10.855], [1.994, 8.965, 6.739], [3.079, 3.532, 5.741], [2.484, 8.286, 2.086], [1.935, 5.239, 1.48], [5.095, 10.6, 1.59], [7.847, 7.505, 5.296], [7.777, 6.659, 8.41], [7.634, 4.396, 10.684], [7.748, 2.126, 1.956], [7.107, 7.411, 2.246], [2.908, 0.2, 9.964], [7.08, 9.49, 10.517], [1.453, 10.731, 3.993], [5.303, 5.098, 2.914], [4.527, 8.952, 4.553], [7.131, 0.346, 6.955]], "O": [[5.574, 9.965, 6.457], [9.299, 9.524, 10.635], [4.097, 4.616, 7.286], [6.155, 3.127, 2.874], [6.97, 4.572, 8.616], [9.439, 3.462, 9.399], [3.703, 7.732, 6.092], [1.195, 7.072, 7.224], [0.672, 9.452, 2.465], [0.781, 8.817, 5.016], [9.567, 5.68, 7.696], [5.89, 8.568, 1.025], [6.27, 7.846, 9.36], [0.82, 4.155, 0.17], [3.649, 2.13, 9.655], [0.112, 10.104, 7.653], [8.822, 8.422, 7.576], [3.586, 7.35, 8.977], [7.401, 0.908, 4.929], [8.985, 9.116, 4.571], [1.835, 9.684, 0.021], [8.941, 1.363, 7.259], [7.298, 3.882, 5.779], [8.953, 3.516, 1.06], [0.85, 1.487, 9.406], [9.148, 2.871, 3.607], [4.331, 1.988, 4.945], [10.372, 3.281, 6.331], [10.793, 0.596, 5.236], [3.607, 9.884, 2.855], [9.637, 6.226, 4.856], [6.496, 8.697, 3.93], [2.941, 6.908, 0.566], [7.527, 10.811, 8.992], [7.133, 0.115, 1.991], [2.313, 2.021, 7.018], [3.902, 1.342, 1.47], [7.123, 5.991, 3.81], [6.272, 5.748, 1.077], [1.632, 1.825, 3.477], [6.466, 6.907, 6.725], [4.008, 7.168, 3.262], [4.526, 4.849, 4.779], [6.505, 2.54, 10.927], [5.641, 1.75, 7.704], [1.153, 6.691, 2.669], [2.98, 10.347, 5.39], [1.322, 4.609, 8.271], [4.472, 4.688, 10.137], [3.266, 10.086, 8.127], [9.117, 7.681, 2.004], [3.523, 4.077, 2.126], [10.312, 1.051, 1.428], [5.103, 10.644, 10.407], [0.247, 7.266, 9.913], [1.783, 4.977, 5.066], [8.706, 6.199, 10.284]], "Zn": [[9.397, 10.1, 8.74], [8.494, 4.628, 4.225], [5.775, 5.148, 6.222], [2.76, 5.898, 7.978], [10.818, 2.185, 2.988], [7.631, 10.304, 3.74], [2.129, 3.016, 8.899], [2.044, 7.979, 10.022], [10.911, 10.238, 0.816], [10.179, 9.773, 5.901], [6.057, 1.202, 9.579], [5.156, 3.661, 8.573], [10.534, 7.701, 8.039], [9.719, 7.65, 0.216], [3.096, 6.32, 4.734], [6.216, 2.533, 4.74], [9.231, 1.805, 5.229], [3.482, 2.177, 3.136]]}}, "structure_relaxed_by_dft": {"cubic_cell_side_angstrom": 10.919, "positions_angstrom": {"In": [[0.268, 1.399, 7.258], [10.506, 7.795, 3.551], [0.141, 5.299, 6.238], [4.881, 6.691, 10.636], [8.552, 3.536, 7.485], [4.96, 8.393, 7.739], [4.465, 3.053, 0.46], [10.656, 5.203, 9.534], [3.99, 0.681, 6.722], [10.494, 2.426, 10.845], [1.999, 8.94, 6.74], [3.039, 3.503, 5.691], [2.458, 8.293, 2.063], [1.935, 5.231, 1.486], [5.055, 10.573, 1.57], [7.833, 7.508, 5.309], [7.759, 6.647, 8.388], [7.608, 4.391, 10.669], [7.754, 2.109, 1.941], [7.066, 7.399, 2.26], [2.88, 0.211, 9.953], [7.068, 9.479, 10.525], [1.463, 10.727, 3.996], [5.304, 5.052, 2.907], [4.509, 8.932, 4.543], [7.138, 0.321, 6.932]], "O": [[5.575, 9.938, 6.441], [9.282, 9.513, 10.618], [4.063, 4.572, 7.256], [6.124, 3.071, 2.847], [6.959, 4.56, 8.598], [9.441, 3.436, 9.373], [3.704, 7.71, 6.096], [1.187, 7.057, 7.224], [0.658, 9.462, 2.482], [0.785, 8.796, 5.02], [9.536, 5.673, 7.681], [5.834, 8.535, 1.026], [6.279, 7.836, 9.352], [0.84, 4.142, 0.154], [3.675, 2.124, 9.6], [0.126, 10.055, 7.67], [8.776, 8.426, 7.493], [3.59, 7.341, 8.959], [7.403, 0.895, 4.906], [8.97, 9.109, 4.552], [1.843, 9.653, 0.049], [8.946, 1.332, 7.264], [7.289, 3.862, 5.774], [8.945, 3.517, 1.05], [0.882, 1.465, 9.406], [9.13, 2.875, 3.593], [4.328, 1.962, 4.937], [10.357, 3.275, 6.319], [10.78, 0.592, 5.241], [3.578, 9.895, 2.863], [9.615, 6.224, 4.856], [6.478, 8.691, 3.93], [2.944, 6.892, 0.57], [7.505, 10.78, 8.976], [7.115, 0.098, 1.936], [2.305, 2.009, 6.999], [3.84, 1.325, 1.416], [7.099, 5.972, 3.819], [6.263, 5.724, 1.085], [1.651, 1.864, 3.528], [6.435, 6.892, 6.719], [3.973, 7.172, 3.256], [4.506, 4.819, 4.758], [6.49, 2.527, 10.905], [5.658, 1.74, 7.665], [1.09, 6.704, 2.593], [2.974, 10.329, 5.396], [1.313, 4.598, 8.239], [4.467, 4.694, 10.111], [3.263, 10.069, 8.124], [9.072, 7.696, 2.012], [3.52, 4.058, 2.113], [10.292, 1.058, 1.446], [5.077, 10.601, 10.37], [0.238, 7.262, 9.891], [1.757, 4.97, 5.024], [8.689, 6.186, 10.266]], "Zn": [[9.377, 10.12, 8.731], [8.498, 4.627, 4.226], [5.753, 5.131, 6.205], [2.769, 5.882, 7.967], [10.82, 2.208, 3.002], [7.632, 10.283, 3.696], [2.148, 3.022, 8.866], [2.043, 7.959, 9.993], [10.877, 10.212, 0.824], [10.149, 9.747, 5.906], [6.029, 1.193, 9.554], [5.148, 3.644, 8.544], [10.506, 7.746, 8.029], [9.706, 7.625, 0.239], [3.101, 6.305, 4.75], [6.21, 2.515, 4.734], [9.219, 1.805, 5.214], [3.507, 2.155, 3.111]]}}, "run_times": ["melt and quench on the learned potential PET-MAD-S 1.6, 6 runs (101 atoms): 1,981 to 3,466 s each on 16 vCPUs (AMD EPYC, Intel Xeon).", "r²SCAN response to a field in our DFT code, 4 runs (101 atoms): 31 to 36 s each on one H100."]}